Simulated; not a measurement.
{"formula": "RbAg2(CO3)2", "space_group": "P-1", "property": "optical response and colour of a metal", "method": {"name": "r²SCAN", "program": "dft", "known_error": "In our tests on 21 metals, its reflectance near 633 nm missed the measured one by 4 percentage points in the median, but by 19 to 28 in copper, TiN and AuAl₂, and in an earlier test by 38 in VN."}, "notes": ["The spectrum is that of independent particles, without local fields or spin–orbit coupling. The free electrons' damping isn't calculated, but taken as 0.1 eV. The transitions between bands are smeared by 0.1 eV, and their lifetimes, which would smooth peaks and dips, are left out.", "A reflectance is a flat surface's at normal incidence, and the colour is that of its mirror reflection in daylight. They and ε are means over polarisations. The film is free-standing and has that mean ε, and the sunlight is AM1.5G. The sphere is far smaller than the wavelength, and a value for a range is a mean over photon energy.", "The lowest plasmon is taken as the first energy at which ε₁ rises through zero with an ε₂ under 2, or under 5 if that zero is sharp. The strongest peak of energy loss can lie far higher."], "caution": "Some of these results are doubtful; see the notes after them.", "values": {"unscreened_plasma_energy_of_free_electrons_eV": 1.44, "least_unscreened_plasma_energy_over_polarisations_eV": 0.11, "polarisation_of_plasmon_and_onset": "in the direction in which the crystal conducts best", "lowest_plasmon_eV": 1.3, "interband_onset_eV": 0.33, "width_of_clear_window_above_plasmon_eV": 0.58, "reflectance_percent": {"450 nm": 6, "550 nm": 5, "633 nm": 6, "650 nm": 6}, "permittivity_at_633_nm": {"ε1": 2.2, "ε2": 0.86}, "interband_ε2": {"0.5 eV": 13, "0.75 eV": 2.7, "1 eV": 0.01, "1.25 eV": 0.17, "1.5 eV": 0.83, "2 eV": 0.88, "3 eV": 0.53, "5 eV": 0.25}, "colour_CIELAB": {"L*": 28, "a*": 4, "b*": 0, "C*": 4}, "sunlight_absorbed_by_an_opaque_piece_percent": 83, "daylight_through_a_10_nm_film_percent": 93, "width_of_hyperbolic_range_eV": 0.64, "absorption_of_a_small_sphere_in_water_um2_per_um3": {"400 to 700 nm": 4.5, "700 to 1350 nm": 10}, "mean_interband_ε2_from_800_to_2500_nm": 2.7}, "structure": {"cell": {"a": 5.626, "b": 5.856, "c": 6.209, "alpha": 115.72, "beta": 103.32, "gamma": 98.47}, "sites": [["Rb", "1a", 0, 0, 0], ["Ag", "2i", 0.2964, 0.6882, 0.434], ["C", "2i", 0.2621, 0.2721, 0.6881], ["O", "2i", 0.0658, 0.2986, 0.7547], ["O", "2i", 0.3091, 0.3467, 0.5287], ["O", "2i", 0.4175, 0.1699, 0.7738]], "relaxed_in": "r²SCAN", "starting_structure": "a calculated one from the Alexandria database"}, "ground_state": {"method": "r²SCAN", "program": "dft", "energy_above_hull_meV_per_atom": 50, "magnetic_order": "none"}, "notes_on_the_results": {"notes": ["The free electrons' plasma energy is 1.44 eV (2.5 along a, 0.4 at 11° from b and 0.1 nearly perpendicular to the ab plane). The plasmon is given for light polarised in the direction in which the crystal conducts best. With the transitions between bands, the lowest plasmon lies at 1.30 eV, where that polarisation's ε₁ rises through zero and ε₂, with the free electrons' part, is 0.62.", "Up to 8 eV, the mean ε₂ of the transitions between bands has 5 peaks, of which the lowest in energy and the most prominent are 14 at 0.6 eV, 1.1 at 1.6 eV, 0.56 at 3.0 eV and 3.0 at 7.2 eV. For light polarised in the direction in which the crystal conducts best, the ε₂ of the transitions between bands first reaches 1 at 0.33 eV. It stays under 1 from the plasmon up to 1.87 eV, which is a clear window of 0.58 eV.", "At 633 nm, depending on the polarisation, the reflectance runs from 3 to 10%, a contrast of 7 points.", "Between 0.5 and 5 eV, a small sphere of it in water absorbs with its most prominent peak at 1.06 eV, where its cross-section for each volume is 95 μm² per μm³ and ε is −3.4 + 0.37i for the polarisation that absorbs most. The sphere's plasmon needs ε₁ near −3.5 and a small ε₂.", "From 0.65 eV to 1.29 eV the crystal is hyperbolic: ε₁ is negative for one polarisation and positive for another, and in both larger in size than ε₂. The loss matters least at 0.96 eV, where ε is −5.7 + 0.51i at 38° from a and 2.6 + 0.00i at 51° from c. Its lower end is set by the negative ε₁, and just beyond it ε is −21 + 22i at 40° from a. Its upper end is set by the negative ε₁, and just beyond it ε is −0.39 + 0.47i at 24° from a. The next widest such range is from 0.30 to 0.55 eV.", "Its free electrons move almost only along one direction. Such a metal often opens a gap by a Peierls distortion, which needs a larger cell or less symmetry than the relaxation allows.", "The remaining notes are on the crystal's structure and ground state.", "Started from a learned potential's guess instead, DFT relaxes the crystal into another form, with space group P-1 and 15.00 Å³ per atom, which is 50 meV per atom lower, and which the energy above the hull doesn't count.", "The ground state's Fermi level lies about 0.3 eV below a gap of about 2.5 eV, with 1 hole between them for every 11 atoms.", "By the formula's charges, there are holes on its Ag or its anions, which r²SCAN may spread too far. So the real crystal may have moments or a gap, as most other salts with such holes do in our calculations."]}, "run_times": {"this_property": ["r²SCAN single point with independent-particle optics (11 atoms, 392 k-points, 99 bands, k·p interpolation between the k-points): 52 s on 16 vCPUs (Intel Xeon)."]}}